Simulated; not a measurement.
{"property": "how strain changes a point defect's energies", "host": "bcc Ta", "formula": "Ta", "defect": "W on a site of Ta", "symbol": "W_Ta", "method": "Plane-wave PAW DFT, in a supercell of 128 sites with 6×6×6 k-points, Methfessel–Paxton smearing of 0.2 eV and the defect's own symmetry, at 0 K and without vibrations, dispersion or spin–orbit coupling. It started on that site and was rattled and relaxed, and no other site was searched. PBEsol relaxed the atoms to 0.005 eV/Å without strain, and to 0.01 at each strain of the series. r²SCAN and RPBE each moved the atoms again, without strain. Each method has its own lattice and elastic constants, and its cutoff's middle is 390 eV in PBEsol, 450 eV in r²SCAN and 390 eV in RPBE. Each relaxed cell was searched for lower electronic states of that symmetry. A strained one starts from the unstrained structure and magnetic order, so another form may come lower under strain. Dipoles come from the stress less the perfect supercell's, averaged over the defect's own symmetry.", "known_error": "On about 4×4×4 k-points the main method (PBEsol, or RPBE in Fe, Co and Ni) missed 63 measured volumes of solutes and vacancies in elemental metals by just over 25% of their mean size on average, with every clear sign right, which narrowly fails a mark that was set beforehand. It was worst in iron and for both vacancies that were checked, whose contractions came out about twice the measured ones. No compound was checked. The series' departures from straight lines depend on the k-mesh, and are unsure.", "definitions": "Strain and stress are positive in tension. The conventional cell's a lies along x and its b in the plane of x and y, and tensors are listed as xx, yy, zz, yz, xz and xy. The elastic dipole is minus the formation energy's slope in the strain, with the atoms' chemical potentials fixed. The relaxation volume is that energy's slope in the pressure, where 1 Å³ is 6.24 meV/GPa. It's the crystal's change of volume at a fixed number of sites. An atom's listed neighbours are only its nearest, and may leave out bonds that are over about a tenth longer. Under biaxial strain the crystal is a film on the named plane with a free face, and under uniaxial stress a bar along the named direction with free sides, both by linear elasticity.", "notes": [], "host_crystal": {"space_group": "Im-3m", "a_b_c_Å": {"PBEsol": [3.281, 3.281, 3.281], "r²SCAN": [3.304, 3.304, 3.304], "RPBE": [3.339, 3.339, 3.339]}, "volume_per_atom_Å3": {"PBEsol": 17.65, "r²SCAN": 18.04, "RPBE": 18.61}, "bulk_modulus_GPa": {"PBEsol": 206, "r²SCAN": 201, "RPBE": 186}, "elastic_constants_in_PBEsol_GPa": {"C11": 286, "C12": 166, "C44": 77}}, "structure_in_PBEsol": {"point_group_within_0.04_Å": "m-3m", "in_words": "One W has 8 Ta at 2.80 Å, and lies on a site of Ta, which in the perfect crystal has 8 neighbours at a mean 2.84 Å.", "nearest_atoms_Å": ["W 0.00 0.00 0.00", "Ta 1.61 1.61 -1.61", "Ta -1.61 -1.61 1.61", "Ta -1.61 -1.61 -1.61", "Ta -1.61 1.61 -1.61", "Ta 1.61 1.61 1.61", "Ta 1.61 -1.61 -1.61", "Ta 1.61 -1.61 1.61", "Ta -1.61 1.61 1.61"]}, "Bader_charges_and_volumes_in_PBEsol": "W -0.76 e and 19.5 Å³", "elastic_dipole_eV": {"PBEsol": [-3.0, -3.0, -3.0, 0.0, 0.0, 0.0], "r²SCAN": [-3.1, -3.1, -3.1, 0.0, 0.0, 0.0], "RPBE": [-3.1, -3.1, -3.1, 0.0, 0.0, 0.0]}, "relaxation_volume_Å3": {"PBEsol": -2.3, "r²SCAN": -2.5, "RPBE": -2.7}, "slopes_of_the_formation_energy": {"meV_per_%_of_biaxial_strain": {"(1 1 0)": {"PBEsol": 29, "r²SCAN": 30, "RPBE": 31}}, "meV_per_%_of_strain_under_uniaxial_stress": {"[1 0 0]": {"PBEsol": 8, "r²SCAN": 8, "RPBE": 8}}}, "agreement_of_the_methods": "Each of the defect's volumes and slopes has 3 methods. Of the 2 that aren't close to zero, they agree on every sign, and their range is a median 10% of the largest size.", "series_in_PBEsol": {"hydrostatic_pressure": {"volume_change_%": [-1.5, 0.0, 1.5], "pressure_GPa": [3.18, 0.0, -3.0], "defect": {"change_in_formation_energy_meV": [-45, 0, 45], "mean_distance_from_W_to_its_8_nearest_Ta_Å": [2.785, 2.797, 2.809]}}, "biaxial_strain_on_(1 1 0)": {"strain_%": [-2.0, -1.0, 0.0, 1.0, 2.0], "stress_GPa": [-6.45, -3.11, 0.0, 2.81, 5.25], "volume_change_per_unit_strain": 0.96, "defect": {"change_in_formation_energy_meV": [-58, -29, 0, 29, 57], "mean_distance_from_W_to_its_8_nearest_Ta_Å": [2.782, 2.79, 2.797, 2.805, 2.813]}}, "uniaxial_stress_along_[1 0 0]": {"strain_%": [-1.0, 0.0, 1.0], "stress_GPa": [-1.66, 0.0, 1.61], "volume_change_per_unit_strain": 0.26, "defect": {"change_in_formation_energy_meV": [-7, 0, 9], "mean_distance_from_W_to_its_8_nearest_Ta_Å": [2.796, 2.797, 2.799]}}}, "run_times": ["PBEsol relaxation, in the DFT code (128 atoms): 55 s on 32 vCPUs (AMD EPYC).", "PBEsol relaxation and search for lower states of the perfect supercell, in the DFT code (128 atoms): 123 s on 32 vCPUs (AMD EPYC).", "PBEsol relaxation and search for lower states, in the DFT code (128 atoms): 567 s on 32 vCPUs (Intel Xeon).", "PBEsol relaxations and searches for lower states under strain of the perfect supercell, in the DFT code, 3 runs (128 atoms): 315 to 1,614 s each on 32 vCPUs (AMD EPYC).", "PBEsol relaxations and searches for lower states under strain, in the DFT code, 3 runs (128 atoms): 1,116 to 2,705 s each on 32 vCPUs (AMD EPYC, Intel Xeon).", "r²SCAN relaxation and search for lower states of the perfect supercell, in the DFT code (128 atoms): 304 s on 32 vCPUs (AMD EPYC).", "r²SCAN relaxation and search for lower states, in the DFT code (128 atoms): 902 s on 32 vCPUs (AMD EPYC).", "RPBE relaxation and search for lower states of the perfect supercell, in the DFT code (128 atoms): 116 s on 32 vCPUs (AMD EPYC).", "RPBE relaxation and search for lower states, in the DFT code (128 atoms): 681 s on 32 vCPUs (Intel Xeon)."]}